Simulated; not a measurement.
{"series": "Light atoms in amorphous Cu₅₀Ta₅₀", "what_changes": "the guest", "about": "These values are gathered from the members' own records, and the series may have further members that aren't given here. A pair of members is compared in the methods that have both. The methods disagree on it if two put it in opposite orders, each by more than any stated margin, and it's otherwise too close to tell if one is within that margin. Signs are counted likewise. A percentage is null where the mean size is within the margin. Agreement between methods doesn't show that they're right.", "quantities": [{"quantity": "the solution energy at a cell's lowest site, from the element's gas (or diamond, or α-boron), in eV", "methods_and_checks": ["Plane-wave PAW DFT in VASP 6.6.1, as means over periodic cells of 100 to 120 atoms that learned potentials quenched. The learned potential PET-MAD-S 1.6 mapped the guest's sites and hops. r²SCAN chose among them, and relaxed the lowest site and the highest saddle. PBEsol and RPBE are single points on those structures, scaled to their own volumes of the host, and may themselves prefer others. No value includes vibrations, and the search can miss a lower site or chain. Between the cells of one glass, the activation energy of diffusion has a standard deviation of about 15%. The solution energy's is 0.06 eV for H in alloys and 0.2 eV in nitrides and carbides (of a typical 0.4 eV), 0.2 to 0.3 eV for N, O and F (about 10%), 0.3 to 0.4 eV for B, C and Cl (35 to 50%), and 0.2, 0.45 and 0.7 eV for He, S and Ar (about 20%). Br's is 0.7 eV, as large as its typical value. A smaller difference between two hosts may be chance. This sort of case hasn't been checked against measurements. For H in metallic glasses, the same calculation mostly gave barriers that were too high, by 30 to 80%, and too low a D."], "members": [{"member": "O", "note": "Its record lists doubts.", "r²SCAN": -4.18, "PBEsol": -4.07, "RPBE": -3.45}, {"member": "F", "r²SCAN": -2.58, "PBEsol": -2.25, "RPBE": -1.96}], "agreement": {"margin": 0.05, "all methods": {"on_each_member's_sign": {"agree": 2, "disagree": 0}, "on_each_pair's_order": {"agree": 1, "disagree": 0}}, "PBEsol against r²SCAN": {"on_each_member's_sign": {"agree": 2, "disagree": 0}, "on_each_pair's_order": {"agree": 1, "disagree": 0}, "mean_difference": 0.22, "mean_absolute_difference_as_percent_of_the_mean_size": 6.5, "mean_absolute_difference_in_changes_between_members_as_percent_of_their_mean_size": 13.8}, "RPBE against r²SCAN": {"on_each_member's_sign": {"agree": 2, "disagree": 0}, "on_each_pair's_order": {"agree": 1, "disagree": 0}, "mean_difference": 0.675, "mean_absolute_difference_as_percent_of_the_mean_size": 20.0, "mean_absolute_difference_in_changes_between_members_as_percent_of_their_mean_size": 6.9}}}, {"quantity": "the activation energy of permeation: the highest saddle on the lowest endless chain, from the element's gas (or diamond, or α-boron), in eV", "methods_and_checks": ["Plane-wave PAW DFT in VASP 6.6.1, as means over periodic cells of 100 to 120 atoms that learned potentials quenched. The learned potential PET-MAD-S 1.6 mapped the guest's sites and hops. r²SCAN chose among them, and relaxed the lowest site and the highest saddle. PBEsol and RPBE are single points on those structures, scaled to their own volumes of the host, and may themselves prefer others. No value includes vibrations, and the search can miss a lower site or chain. Between the cells of one glass, the activation energy of diffusion has a standard deviation of about 15%. The solution energy's is 0.06 eV for H in alloys and 0.2 eV in nitrides and carbides (of a typical 0.4 eV), 0.2 to 0.3 eV for N, O and F (about 10%), 0.3 to 0.4 eV for B, C and Cl (35 to 50%), and 0.2, 0.45 and 0.7 eV for He, S and Ar (about 20%). Br's is 0.7 eV, as large as its typical value. A smaller difference between two hosts may be chance. This sort of case hasn't been checked against measurements. For H in metallic glasses, the same calculation mostly gave barriers that were too high, by 30 to 80%, and too low a D."], "members": [{"member": "O", "note": "Its record lists doubts.", "r²SCAN": -2.27, "PBEsol": -2.22, "RPBE": -1.72}, {"member": "F", "r²SCAN": -1.06, "PBEsol": -0.77, "RPBE": -0.6}], "agreement": {"margin": 0.05, "all methods": {"on_each_member's_sign": {"agree": 2, "disagree": 0}, "on_each_pair's_order": {"agree": 1, "disagree": 0}}, "PBEsol against r²SCAN": {"on_each_member's_sign": {"agree": 2, "disagree": 0}, "on_each_pair's_order": {"agree": 1, "disagree": 0}, "mean_difference": 0.17, "mean_absolute_difference_as_percent_of_the_mean_size": 10.2, "mean_absolute_difference_in_changes_between_members_as_percent_of_their_mean_size": 19.8}, "RPBE against r²SCAN": {"on_each_member's_sign": {"agree": 2, "disagree": 0}, "on_each_pair's_order": {"agree": 1, "disagree": 0}, "mean_difference": 0.505, "mean_absolute_difference_as_percent_of_the_mean_size": 30.3, "mean_absolute_difference_in_changes_between_members_as_percent_of_their_mean_size": 7.4}}}, {"quantity": "the activation energy of diffusion: the highest saddle on the lowest endless chain, over the lowest site, in eV", "methods_and_checks": ["Plane-wave PAW DFT in VASP 6.6.1, as means over periodic cells of 100 to 120 atoms that learned potentials quenched. The learned potential PET-MAD-S 1.6 mapped the guest's sites and hops. r²SCAN chose among them, and relaxed the lowest site and the highest saddle. PBEsol and RPBE are single points on those structures, scaled to their own volumes of the host, and may themselves prefer others. No value includes vibrations, and the search can miss a lower site or chain. Between the cells of one glass, the activation energy of diffusion has a standard deviation of about 15%. The solution energy's is 0.06 eV for H in alloys and 0.2 eV in nitrides and carbides (of a typical 0.4 eV), 0.2 to 0.3 eV for N, O and F (about 10%), 0.3 to 0.4 eV for B, C and Cl (35 to 50%), and 0.2, 0.45 and 0.7 eV for He, S and Ar (about 20%). Br's is 0.7 eV, as large as its typical value. A smaller difference between two hosts may be chance. This sort of case hasn't been checked against measurements. For H in metallic glasses, the same calculation mostly gave barriers that were too high, by 30 to 80%, and too low a D."], "members": [{"member": "O", "note": "Its record lists doubts.", "r²SCAN": 1.91, "PBEsol": 1.85, "RPBE": 1.73}, {"member": "F", "r²SCAN": 1.52, "PBEsol": 1.48, "RPBE": 1.36}], "agreement": {"margin": 0.05, "all methods": {"on_each_member's_sign": {"agree": 2, "disagree": 0}, "on_each_pair's_order": {"agree": 1, "disagree": 0}}, "PBEsol against r²SCAN": {"on_each_member's_sign": {"agree": 2, "disagree": 0}, "on_each_pair's_order": {"agree": 1, "disagree": 0}, "mean_difference": -0.05, "mean_absolute_difference_as_percent_of_the_mean_size": 2.9, "mean_absolute_difference_in_changes_between_members_as_percent_of_their_mean_size": 5.1}, "RPBE against r²SCAN": {"on_each_member's_sign": {"agree": 2, "disagree": 0}, "on_each_pair's_order": {"agree": 1, "disagree": 0}, "mean_difference": -0.17, "mean_absolute_difference_as_percent_of_the_mean_size": 9.9, "mean_absolute_difference_in_changes_between_members_as_percent_of_their_mean_size": 5.1}}}]}